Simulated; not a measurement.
{"material": "amorphous SiO₂/largely crystalline HfO₂ with an oxide layer of 75% Th and 25% Mg", "family": "dipole layers between amorphous silica and largely crystalline hafnia", "design": {"dopant": "Th", "codopant": "Mg", "share": 25}, "added_cations_1e14_per_cm2": {"Mg": 1.81, "Th": 5.44}, "method": "Learned potentials made this structure. NEP89 quenched the two films, and PET-MAD relaxed them, and then, with every mass set to 25 u, melted the middle of the stack at 5000 K, held it at 3200 K for 4.5 ps, cooled it to 1400 K in 9 ps and then to 100 K, and relaxed it. r²SCAN at 500 eV (PAW, Γ point, dipole correction) then relaxed it for up to 12 steps, towards 0.12 eV/Å. Atoms tagged 0 stayed where the potentials put them, and those tagged 2 moved as one body. The undoped stacks' and crystalline oxides' values were calculated beforehand in the DFT code, with the same PAW files. A threshold shift is the vacuum step of a blank, which is the same stack with a layer of HfO₂, less this stack's.", "check_against_measurements": "This method missed its check: for six elements, differences between mean shifts were 0.32 V off, where 0.25 was allowed and predicting no change gives 0.44. That supports a large change's direction, and not its size. The other quantities are unchecked. No measured shift was compared for Th.", "limits": "There is no silicon channel, gate metal or fixed charge, and the layer was put at the interface by hand. The potentials have no explicit long-range electrostatics. PET-MAD's energies favour large dipoles more than r²SCAN's do, so it probably exaggerates differences between layers. The slab's free faces can set its gap. The melt's height is fixed by an assumed volume for each oxide, which the added thickness mostly repeats.", "note": "This is one small glass. Its step scatters from glass to glass by 0.6 to 1.2 V, depending on the layer, so only the mean of many is a prediction. A state's shares are as the DFT code divides it among the atoms, and another division would give other shares.", "zero_of_the_shifts": "The blank only adds HfO₂ to HfO₂, which should shift nothing, yet its vacuum step lies 0.26 ± 0.05 V from that of the stack with no layer, for an unknown cause. So the zero of these shifts is unsure by about that much, and those from the blank were mostly more negative than the measured ones.", "threshold_shift_of_all_cells_V": {"mean": -0.426, "standard_error": 0.066, "cells": 126, "mean_from_the_stack_with_no_layer": -0.151}, "r2SCAN": {"vacuum_step_hafnia_less_silica_eV": -0.42, "slab_gap_eV": 4.105, "highest_filled_state_shares": {"O": 0.93, "Si": 0.01, "Hf": 0.03, "Th": 0.03, "Mg": 0.0}, "lowest_empty_state_shares": {"O": 0.42, "Si": 0.06, "Hf": 0.0, "Th": 0.51, "Mg": 0.01}, "threshold_shift_V": -0.998, "largest_force_left_eV_per_angstrom": 0.092, "dopants": {"Mg": {"effective_coordination_number": 4.1, "oxygen_bond_angstrom": 2.004, "share_of_its_oxygens_on_Si": 0.62, "share_of_its_oxygens_on_Hf": 0.38}, "Th": {"effective_coordination_number": 5.4, "oxygen_bond_angstrom": 2.31, "share_of_its_oxygens_on_Si": 0.61, "share_of_its_oxygens_on_Hf": 0.43}}, "Si_O_Si_bridges": 38, "oxygens_on_one_Si": 20, "O_O_bonds": 0}, "structure_from_the_learned_potentials": {"cell_angstrom": [10.5, 10.5, 30.0], "elements": "O O O O O O Si O O O O O Si Si O O Si O O Si O O Si Si O O O Si O Si Si O O O O O Si O O O Si O O Si Si Si O Si Si Si Si Si O O Si Si O O O O O Si O O Si O O O O O O O Hf O Hf Hf O Hf Hf Hf O Hf O O O O O O O Hf Hf O Hf Hf O O O O Hf O O O Hf O O O O Hf O O O O O Hf O O O Hf Hf Hf O Hf O O O Hf Hf O O O O O O O O O O Hf Hf O O O Hf O O O O O O O O Th Th O Th O Th Th O O O Mg Mg Th O O", "tags": "1101110100001111010000111111010101100110101000101111100111111001100000012111212122221221212121112122112121121112211121111222212211221222212111221111111111111111111111", "positions_angstrom": [[2.785, 2.018, 15.956], [2.399, 0.844, 13.354], [5.738, 10.232, 6.562], [3.238, 8.792, 12.583], [4.218, 6.634, 13.542], [4.366, 5.134, 10.86], [6.43, 6.566, 7.79], [0.168, 3.527, 12.65], [1.25, 0.537, 7.675], [0.655, 1.933, 5.554], [3.642, 8.702, 7.0], [6.142, 5.999, 9.312], [8.57, 5.75, 15.706], [4.938, 6.499, 10.249], [10.063, 1.361, 9.396], [4.447, 2.592, 10.05], [0.728, 7.141, 8.191], [2.141, 1.846, 9.767], [9.621, 7.134, 5.644], [8.644, 1.46, 8.529], [10.139, 5.967, 7.948], [3.02, 0.403, 5.882], [1.461, 4.541, 12.597], [6.191, 3.249, 13.562], [8.72, 6.323, 17.24], [7.38, 3.98, 12.711], [9.357, 5.702, 10.806], [0.935, 5.15, 15.501], [0.461, 9.756, 5.449], [4.604, 7.964, 12.726], [0.999, 1.764, 8.711], [1.16, 5.977, 11.953], [2.16, 6.698, 7.538], [0.77, 7.335, 9.8], [2.615, 3.668, 11.883], [4.944, 6.432, 7.076], [1.363, 0.512, 6.058], [7.888, 2.524, 9.506], [9.51, 0.096, 13.355], [7.773, 0.113, 8.303], [3.641, 1.213, 9.77], [8.379, 9.39, 6.132], [4.141, 10.221, 15.146], [7.14, 9.61, 7.19], [4.124, 10.233, 6.939], [3.674, 7.267, 7.711], [5.049, 2.985, 12.453], [10.28, 2.947, 6.539], [10.498, 6.814, 11.143], [10.436, 9.319, 12.874], [2.588, 10.221, 12.207], [3.592, 0.655, 16.365], [0.616, 8.75, 14.256], [0.056, 8.493, 7.595], [9.87, 8.713, 6.143], [4.134, 3.606, 11.303], [1.052, 9.891, 11.793], [6.761, 1.96, 14.347], [1.852, 6.161, 16.399], [10.074, 5.902, 15.039], [0.174, 7.057, 18.898], [9.252, 5.818, 6.592], [8.962, 2.128, 7.077], [5.38, 7.529, 11.383], [5.414, 9.237, 15.1], [9.746, 4.379, 5.948], [3.961, 7.389, 9.306], [6.796, 8.162, 7.853], [7.65, 5.815, 6.997], [4.055, 0.388, 8.433], [0.745, 3.134, 7.855], [3.599, 0.218, 11.023], [5.287, 6.683, 23.021], [1.806, 9.429, 20.753], [5.263, 0.459, 19.2], [8.897, 5.671, 19.197], [5.286, 2.799, 24.494], [7.042, 8.411, 20.396], [3.536, 4.095, 24.124], [1.93, 0.327, 19.285], [1.787, 2.799, 24.496], [7.038, 9.346, 24.122], [0.037, 0.316, 22.736], [7.037, 2.845, 22.54], [5.455, 4.112, 14.744], [5.289, 8.051, 24.492], [5.286, 10.491, 24.546], [3.409, 1.748, 18.94], [3.535, 2.844, 22.539], [1.767, 5.704, 19.278], [3.537, 9.345, 24.122], [5.399, 9.5, 20.743], [7.034, 4.095, 24.124], [0.049, 3.053, 20.416], [5.263, 1.71, 20.864], [5.208, 4.2, 20.434], [3.537, 0.317, 22.732], [6.859, 7.091, 18.796], [8.785, 6.681, 23.022], [0.04, 8.096, 22.535], [9.0, 9.011, 16.981], [8.835, 1.74, 20.698], [0.037, 9.343, 24.123], [1.77, 1.676, 20.922], [3.538, 5.568, 22.735], [0.719, 3.674, 16.106], [6.874, 1.852, 18.839], [1.786, 6.681, 23.02], [1.767, 4.259, 20.761], [8.841, 4.235, 20.708], [0.501, 1.872, 18.714], [8.787, 8.05, 24.493], [8.786, 10.492, 24.551], [7.116, 3.098, 20.429], [5.343, 5.142, 17.175], [3.074, 4.272, 18.597], [0.038, 2.843, 22.542], [7.296, 8.018, 16.906], [0.051, 8.386, 20.41], [3.458, 3.098, 20.421], [6.809, 9.639, 18.564], [5.288, 1.432, 23.021], [3.538, 8.094, 22.537], [1.786, 5.241, 24.547], [5.286, 5.241, 24.548], [5.302, 5.692, 19.112], [1.787, 1.431, 23.024], [8.788, 2.8, 24.497], [6.862, 9.694, 15.63], [7.203, 4.465, 18.834], [8.783, 5.241, 24.55], [7.035, 5.567, 22.734], [5.324, 6.942, 20.869], [7.04, 8.096, 22.536], [1.786, 8.05, 24.491], [7.039, 0.319, 22.734], [1.788, 10.49, 24.549], [3.622, 8.279, 20.47], [0.036, 4.095, 24.126], [3.657, 9.697, 19.057], [8.772, 6.95, 20.805], [0.074, 4.517, 18.866], [8.789, 1.432, 23.025], [0.034, 5.567, 22.736], [2.395, 10.278, 17.081], [8.802, 9.45, 20.335], [3.561, 6.848, 18.946], [5.65, 8.866, 13.548], [1.914, 4.816, 14.171], [4.988, 1.028, 17.135], [8.14, 4.224, 15.72], [8.875, 0.476, 18.418], [6.595, 2.961, 16.654], [7.498, 6.853, 15.217], [8.788, 3.662, 11.172], [9.863, 8.018, 12.034], [0.845, 1.805, 14.53], [0.686, 8.8, 16.44], [0.352, 9.671, 18.692], [5.154, 7.933, 16.094], [0.102, 0.436, 15.932], [8.081, 0.498, 14.789], [1.9, 2.94, 17.562], [4.165, 5.859, 15.518], [1.828, 6.936, 20.903], [8.254, 1.513, 16.545]]}, "structure_after_r2SCAN": {"cell_angstrom": [10.5, 10.5, 30.0], "elements": "O O O O O O Si O O O O O Si Si O O Si O O Si O O Si Si O O O Si O Si Si O O O O O Si O O O Si O O Si Si Si O Si Si Si Si Si O O Si Si O O O O O Si O O Si O O O O O O O Hf O Hf Hf O Hf Hf Hf O Hf O O O O O O O Hf Hf O Hf Hf O O O O Hf O O O Hf O O O O Hf O O O O O Hf O O O Hf Hf Hf O Hf O O O Hf Hf O O O O O O O O O O Hf Hf O O O Hf O O O O O O O O Th Th O Th O Th Th O O O Mg Mg Th O O", "tags": "1101110100001111010000111111010101100110101000101111100111111001100000012111212122221221212121112122112121121112211121111222212211221222212111221111111111111111111111", "positions_angstrom": [[3.267, 1.827, 16.071], [2.69, 0.818, 13.448], [5.738, 10.232, 6.562], [3.658, 8.863, 12.758], [4.512, 6.586, 13.689], [4.46, 5.118, 10.919], [6.43, 6.566, 7.79], [0.32, 3.436, 12.637], [1.25, 0.537, 7.675], [0.655, 1.933, 5.554], [3.642, 8.702, 7.0], [6.142, 5.999, 9.312], [9.12, 5.576, 15.745], [4.952, 6.499, 10.264], [10.07, 1.372, 9.409], [4.549, 2.58, 10.024], [0.728, 7.141, 8.191], [2.179, 1.826, 9.733], [9.621, 7.134, 5.644], [8.644, 1.46, 8.529], [10.139, 5.967, 7.948], [3.02, 0.403, 5.882], [1.638, 4.401, 12.559], [6.408, 3.058, 13.543], [9.395, 6.075, 17.279], [7.571, 3.774, 12.655], [9.483, 5.696, 10.867], [1.453, 5.024, 15.451], [0.461, 9.756, 5.449], [4.924, 7.889, 12.843], [0.999, 1.764, 8.711], [1.354, 5.849, 11.903], [2.16, 6.698, 7.538], [0.822, 7.315, 9.8], [2.727, 3.528, 11.759], [4.944, 6.432, 7.076], [1.363, 0.512, 6.058], [7.907, 2.532, 9.492], [9.946, -0.027, 13.534], [7.773, 0.113, 8.303], [3.696, 1.224, 9.775], [8.379, 9.39, 6.132], [4.734, 10.119, 15.144], [7.14, 9.61, 7.19], [4.124, 10.233, 6.939], [3.674, 7.267, 7.711], [5.163, 2.951, 12.5], [10.28, 2.947, 6.539], [10.673, 6.748, 11.194], [10.839, 9.19, 13.01], [2.899, 10.203, 12.303], [4.187, 0.516, 16.4], [1.104, 8.636, 14.342], [0.056, 8.493, 7.595], [9.87, 8.713, 6.143], [4.275, 3.561, 11.307], [1.396, 9.758, 11.882], [7.031, 1.754, 14.271], [2.43, 6.026, 16.296], [10.589, 5.784, 15.018], [0.952, 6.816, 18.938], [9.252, 5.818, 6.592], [8.962, 2.128, 7.077], [5.482, 7.498, 11.385], [5.959, 9.064, 15.162], [9.746, 4.379, 5.948], [3.961, 7.389, 9.306], [6.796, 8.162, 7.853], [7.65, 5.815, 6.997], [4.055, 0.388, 8.433], [0.745, 3.134, 7.855], [3.76, 0.249, 11.036], [6.08, 6.461, 23.071], [2.573, 9.211, 20.791], [6.016, 0.247, 19.245], [9.68, 5.447, 19.239], [6.08, 2.577, 24.544], [7.826, 8.227, 20.462], [4.33, 3.873, 24.174], [2.695, 0.086, 19.322], [2.58, 2.578, 24.547], [7.831, 9.124, 24.172], [0.83, 0.094, 22.786], [7.83, 2.624, 22.59], [5.85, 3.919, 14.815], [6.082, 7.829, 24.542], [6.08, 10.27, 24.596], [4.233, 1.456, 19.092], [4.328, 2.622, 22.59], [2.528, 5.457, 19.379], [4.33, 9.124, 24.172], [6.179, 9.298, 20.787], [7.828, 3.873, 24.174], [0.795, 2.817, 20.487], [6.117, 1.488, 20.92], [5.94, 3.968, 20.454], [4.33, 0.096, 22.783], [7.614, 6.922, 18.856], [9.578, 6.46, 23.072], [0.834, 7.874, 22.586], [9.67, 8.778, 17.024], [9.592, 1.529, 20.727], [0.83, 9.121, 24.173], [2.522, 1.454, 20.968], [4.331, 5.346, 22.785], [1.221, 3.592, 16.16], [7.629, 1.657, 18.809], [2.58, 6.46, 23.07], [2.527, 4.049, 20.866], [9.61, 4.03, 20.758], [1.22, 1.635, 18.775], [9.58, 7.828, 24.543], [9.58, 10.27, 24.601], [7.88, 2.854, 20.465], [6.038, 4.911, 17.253], [3.688, 3.963, 18.614], [0.831, 2.621, 22.592], [7.927, 7.887, 16.988], [0.802, 8.175, 20.45], [4.197, 2.871, 20.478], [7.55, 9.456, 18.556], [6.081, 1.21, 23.072], [4.331, 7.873, 22.588], [2.58, 5.019, 24.598], [6.08, 5.02, 24.599], [6.135, 5.487, 19.188], [2.58, 1.21, 23.074], [9.581, 2.579, 24.547], [7.425, 9.503, 15.659], [7.956, 4.28, 18.916], [9.576, 5.019, 24.6], [7.829, 5.346, 22.785], [6.11, 6.726, 20.927], [7.834, 7.874, 22.587], [2.58, 7.828, 24.541], [7.832, 0.098, 22.784], [2.581, 10.269, 24.6], [4.391, 8.037, 20.514], [0.829, 3.874, 24.176], [4.434, 9.431, 19.102], [9.56, 6.745, 20.845], [0.838, 4.264, 18.917], [9.582, 1.211, 23.075], [0.828, 5.346, 22.786], [3.125, 10.019, 17.158], [9.564, 9.257, 20.326], [4.326, 6.561, 19.004], [6.137, 8.628, 13.613], [2.25, 4.603, 14.071], [5.611, 0.891, 17.138], [8.675, 4.054, 15.656], [9.631, 0.291, 18.324], [7.177, 2.779, 16.665], [8.012, 6.672, 15.324], [9.014, 3.601, 11.128], [10.158, 7.938, 12.182], [1.163, 1.637, 14.751], [1.36, 8.545, 16.529], [1.088, 9.431, 18.738], [5.694, 7.814, 16.212], [0.774, 0.224, 16.26], [8.398, 0.375, 14.707], [2.38, 2.837, 17.603], [4.786, 5.736, 15.657], [2.611, 6.73, 20.963], [8.885, 1.362, 16.398]]}, "run_times": ["melt and quench of 2 cells with the learned potential PET-MAD, 64 runs (166 atoms): 3,061 to 6,061 s each on 4 vCPUs (AMD EPYC, Intel Xeon).", "r²SCAN relaxation, 127 runs (166 atoms): 162 to 914 s each on 16 vCPUs (AMD EPYC, Intel Xeon).", "HSE06 single point, 4 runs (166 atoms): 492 to 948 s each on 16 vCPUs (AMD EPYC, Intel Xeon)."]}